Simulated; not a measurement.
{"reaction": "GaCl2(SH) → GaCl2 + SH", "what": "Loss of SH from dichloro(sulfanyl)gallium as a radical, in the gas", "ligands": {"SH": "sulfanyl"}, "about": "Each species is calculated as one uncharged molecule in vacuum, in its lowest form found, whatever its form in a real solid, liquid or vapour. Molecules are chosen to fill series, and some have never been made.", "series": ["Loss of SH from MCl2(SH) as a radical, in the gas", "Loss of X from GaCl2X as a radical, in the gas", "Loss of SH from Ga(SH)Z2 as a radical, in the gas"], "method": {"program": "The DFT code, in Gaussian basis sets, with all electrons and scalar relativity (X2C).", "structures": "Shapes, conformers and spins were searched with the learned potential OrbMol-v2. The lowest few of each spin were then relaxed in PBE0-D3(BJ), which also gave the harmonic vibrations. That used x2c-TZVPPall on C and H, and the energies' basis on other atoms.", "energies": "Single points on those structures, each with a search for lower electronic states, in x2c-TZVPPall (quadruple zeta from K on) with added diffuse functions, and with no counterpoise correction. Open shells are unrestricted, and so is a singlet where that lowers it. Each species has the spin that is lowest in ωB97M-V, which is the main method. ωB97M(2) is a double hybrid.", "CCSD(T)": "On restricted Hartree–Fock orbitals, in x2c-TZVPPall, plus MP2's change on going to x2c-QZVPPall with added diffuse functions. Hf to Hg instead have cc-pwCVTZ-PP and cc-pwCVQZ-PP, with core potentials. The valence is correlated, with any shells just under it, and the rest is frozen. It isn't extrapolated to a complete basis.", "thermal_terms": "An ideal gas at 1 bar, of rigid rotors with PBE0-D3(BJ)'s unscaled harmonic vibrations. The entropy of modes under about 100 cm⁻¹ is damped by Grimme's formula. Only one conformer counts, so entropies and free energies of floppy molecules are rough. All the methods share these terms, and the spin–orbit shift.", "charges_and_bond_orders": "Intrinsic charges and spin populations come from the DFT code's own form of intrinsic atomic orbitals, and bond orders are Wiberg–Mayer indices in similar orbitals.", "spin_orbit_coupling": "Only degenerate radicals' first-order lowering is counted, from their PBE0 orbitals, or for a free atom from the DFT code's built-in PBE atom."}, "check_against_measurements": "This reaction counts as unchecked, as the check had too few cases like it. On 36 measured main-group bond enthalpies (nearly all to H, halogens or alkyls, and none of them to Ga or In), ωB97M-V is off by a mean of 10 kJ/mol (3.1%), and passes the marks that were set beforehand.", "check_of_the_search": "Of 139 random reactions that were searched again, with 2.5 times the effort and other random starts, 0 of 263 species and 2 of 32 saddles came out over 4 kJ/mol lower. The largest fall in a barrier was 41 kJ/mol (13%). The reaction enthalpies moved by a mean of 0.1 kJ/mol (0.04%). That leaves out 1 whose repeat hadn't ended.", "products_less_reactants": {"enthalpy_at_298_K_kJ_per_mol": {"ωB97M-V": 333.6, "PBE0-D3(BJ)": 330.2, "r²SCAN-D4": 326.5, "ωB97M(2)": 339.9, "CCSD(T)": 339.2}, "agreement": "The 5 values agree on its sign. They span 13 kJ/mol, or 4% of ωB97M-V's.", "its_parts_kJ_per_mol": {"ωB97M-V electronic energy": 342.8, "spin–orbit shift": -2.3, "PBE0-D3(BJ) zero-point energy": -10.5, "heating to 298 K": 3.7}, "PBE0-D3(BJ)_entropy_at_298_K_J_per_mol_K": 149, "ωB97M-V_Gibbs_energy_at_1_bar_kJ_per_mol": {"298 K": 289, "500 K": 259, "700 K": 228}, "D3(BJ)_dispersion's_part_of_PBE0's_value_kJ_per_mol": 6.3}, "the_broken_bond_in_PBE0-D3(BJ)": {"ligand": "SH", "distances_Å": {"Ga–S": 2.164}, "bond_order": 1.11, "relaxed_force_constant_N_per_m": 239, "ligand's_intrinsic_charge_e": -0.14, "ligand's_Bader_charge_e": -0.37, "electronic_energy_to_part_the_unrelaxed_fragments_kJ_per_mol": 340, "their_relaxation_afterwards_kJ_per_mol": {"the rest": -2, "the ligand": 0}}, "ceilings_on_the_rate": {"method": "A rough ceiling, as no path was searched: the equilibrium constant, times the rate at which the two products would rejoin if every collision of hard spheres 5 Å across did so, and at most kT/h. A barrier to rejoining, a change of spin or the need to line up makes the real rate lower, perhaps by powers of ten. It's the forward rate alone, in the high-pressure limit, so a small molecule at a reactor's pressure can be far slower, and a surface far faster. The rates aren't checked against measurements, and an error of 10 kJ/mol changes one 8-fold at 300 °C. The methods share their entropies, whose error can be tenfold too, and isn't in the spread.", "200 °C": {"log10_of_the_rate_per_s": {"ωB97M-V": -19.1, "PBE0-D3(BJ)": -18.7, "r²SCAN-D4": -18.3, "ωB97M(2)": -19.8, "CCSD(T)": -19.7}, "spread_across_methods_in_powers_of_ten": 1.5, "in_ωB97M-V": {"set_by": "the products' parting", "ΔH_kJ_per_mol": 333, "log10_of_the_prefactor_of_exp(−ΔH/RT)_per_s": 17.7}}, "300 °C": {"log10_of_the_rate_per_s": {"ωB97M-V": -12.7, "PBE0-D3(BJ)": -12.4, "r²SCAN-D4": -12.1, "ωB97M(2)": -13.3, "CCSD(T)": -13.2}, "spread_across_methods_in_powers_of_ten": 1.2, "in_ωB97M-V": {"set_by": "the products' parting", "ΔH_kJ_per_mol": 332, "log10_of_the_prefactor_of_exp(−ΔH/RT)_per_s": 17.6}}, "400 °C": {"log10_of_the_rate_per_s": {"ωB97M-V": -8.3, "PBE0-D3(BJ)": -8.0, "r²SCAN-D4": -7.7, "ωB97M(2)": -8.7, "CCSD(T)": -8.7}, "spread_across_methods_in_powers_of_ten": 1.0, "in_ωB97M-V": {"set_by": "the products' parting", "ΔH_kJ_per_mol": 332, "log10_of_the_prefactor_of_exp(−ΔH/RT)_per_s": 17.5}}}, "species": [{"species": "GaCl2(SH)", "name": "dichloro(sulfanyl)gallium", "formula": "HCl2GaS", "spin": "singlet", "starts_relaxed": {"by the learned potential": 24, "by DFT, until clearly higher": 3}, "in_PBE0-D3(BJ)": {"bonds_to_the_centre": [{"ligand": "Cl", "count": 2, "distances_Å": {"Ga–Cl": 2.117}, "bond_order": 0.97, "relaxed_force_constant_N_per_m": 253, "ligand's_intrinsic_charge_e": -0.3}, {"ligand": "SH", "count": 1, "distances_Å": {"Ga–S": 2.164}, "bond_order": 1.11, "relaxed_force_constant_N_per_m": 239, "ligand's_intrinsic_charge_e": -0.14}], "angles_degrees": {"Cl–Ga–Cl": [118], "Cl–Ga–S": [120, 122]}, "centre's_charge_e": {"intrinsic": 0.74, "Bader": 1.5}, "dipole_moment_D": 1.45, "highest_filled_level_eV": -8.39, "orbital_gap_eV": 6.61, "zero_point_energy_kJ_per_mol": 32.0, "entropy_at_298_K_J_per_mol_K": 348, "strongest_harmonic_infrared_bands_[cm⁻¹,km/mol]": [[125, 8], [136, 8], [273, 11], [453, 158], [2704, 5]], "atoms_Å": "Ga 0.000 0.000 0.000; Cl -0.684 1.236 -1.577; Cl 1.973 -0.748 -0.104; S -1.267 -0.498 1.682; H -2.292 0.219 1.189"}}, {"species": "GaCl2", "name": "gallium dichloride", "formula": "Cl2Ga", "spin": "doublet", "⟨S²⟩_in_ωB97M-V": 0.754, "starts_relaxed": {"by the learned potential": 8, "by DFT, until clearly higher": 3}, "in_PBE0-D3(BJ)": {"bonds_to_the_centre": [{"ligand": "Cl", "count": 2, "distances_Å": {"Ga–Cl": 2.154}, "bond_order": 1.04, "relaxed_force_constant_N_per_m": 208, "ligand's_intrinsic_charge_e": -0.29}], "angles_degrees": {"Cl–Ga–Cl": [119]}, "centre's_charge_e": {"intrinsic": 0.58, "Bader": 1.1}, "centre's_intrinsic_spin_population": 0.69, "dipole_moment_D": 1.74, "highest_filled_level_eV": -7.15, "orbital_gap_eV": 2.98, "zero_point_energy_kJ_per_mol": 5.3, "entropy_at_298_K_J_per_mol_K": 302, "strongest_harmonic_infrared_bands_[cm⁻¹,km/mol]": [[113, 4], [363, 22], [412, 102]], "atoms_Å": "Ga 0.000 0.000 0.000; Cl -2.016 -0.518 0.554; Cl 1.107 -1.304 -1.309"}}, {"species": "SH", "name": "sulfanyl radical", "formula": "HS", "smiles": "[SH]", "spin": "doublet", "⟨S²⟩_in_ωB97M-V": 0.753}], "run_times": ["search over shapes, conformers and spins, with the learned potential OrbMol-v2, 3 runs (2 to 5 atoms): 11 to 23 s each on 4 vCPUs (AMD EPYC, Intel Xeon).", "PBE0-D3(BJ) relaxations and vibrations, in the DFT code, 3 runs (2 to 5 atoms): 5 to 185 s each on 4 vCPUs (AMD EPYC).", "single points in four functionals, with PBE0's charges and bond orders, in the DFT code, 3 runs (2 to 5 atoms): 8 to 50 s each on 4 vCPUs (AMD EPYC).", "CCSD(T) in a triple-zeta basis, and MP2 in a quadruple-zeta one, in the DFT code (5 atoms): 23 s on 8 vCPUs (AMD EPYC).", "CCSD(T) in a triple-zeta basis, and MP2 in a quadruple-zeta one, in the DFT code, 2 runs (2 to 3 atoms): 4 to 15 s each on 4 vCPUs (AMD EPYC).", "PBE0-D3(BJ) single points of the two unrelaxed fragments, in the DFT code (3 atoms): 8 s on 4 vCPUs (AMD EPYC)."]}